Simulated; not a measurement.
{"material": "amorphous SiO₂/largely crystalline HfO₂ with an oxide layer of 75% Ca and 25% Li", "family": "dipole layers between amorphous silica and largely crystalline hafnia", "design": {"dopant": "Ca", "codopant": "Li", "share": 25}, "added_cations_1e14_per_cm2": {"Ca": 5.44, "Li": 1.81}, "method": "Learned potentials made this structure. NEP89 quenched the two films, and PET-MAD relaxed them, and then, with every mass set to 25 u, melted the middle of the stack at 5000 K, held it at 3200 K for 4.5 ps, cooled it to 1400 K in 9 ps and then to 100 K, and relaxed it. r²SCAN at 500 eV (PAW, Γ point, dipole correction) then relaxed it for up to 12 steps, towards 0.12 eV/Å. Atoms tagged 0 stayed where the potentials put them, and those tagged 2 moved as one body. The undoped stacks' and crystalline oxides' values were calculated beforehand in the DFT code, with the same PAW files. A threshold shift is the vacuum step of a blank, which is the same stack with a layer of HfO₂, less this stack's.", "check_against_measurements": "This method missed its check: for six elements, differences between mean shifts were 0.32 V off, where 0.25 was allowed and predicting no change gives 0.44. That supports a large change's direction, and not its size. The other quantities are unchecked. No measured shift was compared for Ca. No measured shift was compared for Li.", "limits": "There is no silicon channel, gate metal or fixed charge, and the layer was put at the interface by hand. The potentials have no explicit long-range electrostatics. PET-MAD's energies favour large dipoles more than r²SCAN's do, so it probably exaggerates differences between layers. The slab's free faces can set its gap. The melt's height is fixed by an assumed volume for each oxide, which the added thickness mostly repeats.", "note": "This is one small glass. Its step scatters from glass to glass by 0.6 to 1.2 V, depending on the layer, so only the mean of many is a prediction. A state's shares are as the DFT code divides it among the atoms, and another division would give other shares.", "zero_of_the_shifts": "The blank only adds HfO₂ to HfO₂, which should shift nothing, yet its vacuum step lies 0.26 ± 0.05 V from that of the stack with no layer, for an unknown cause. So the zero of these shifts is unsure by about that much, and those from the blank were mostly more negative than the measured ones.", "threshold_shift_of_all_cells_V": {"mean": -0.834, "standard_error": 0.082, "cells": 124, "mean_from_the_stack_with_no_layer": -0.563}, "r2SCAN": {"vacuum_step_hafnia_less_silica_eV": -0.714, "slab_gap_eV": 4.43, "highest_filled_state_shares": {"O": 0.94, "Si": 0.0, "Hf": 0.04, "Ca": 0.02, "Li": 0.0}, "lowest_empty_state_shares": {"O": 0.43, "Si": 0.02, "Hf": 0.51, "Ca": 0.03, "Li": 0.0}, "threshold_shift_V": -0.082, "largest_force_left_eV_per_angstrom": 0.112, "dopants": {"Ca": {"effective_coordination_number": 5.08, "oxygen_bond_angstrom": 2.368, "share_of_its_oxygens_on_Si": 0.45, "share_of_its_oxygens_on_Hf": 0.55}, "Li": {"effective_coordination_number": 3.25, "oxygen_bond_angstrom": 1.955, "share_of_its_oxygens_on_Si": 0.57, "share_of_its_oxygens_on_Hf": 0.43}}, "Si_O_Si_bridges": 42, "oxygens_on_one_Si": 11, "O_O_bonds": 0}, "structure_from_the_learned_potentials": {"cell_angstrom": [10.5, 10.5, 28.0], "elements": "O Si O O Si O O O Si O O O Si Si O O Si O O Si Si Si O O O O O O O Si Si O O Si O Si Si O Si O O O O O O O Si O O Si O Si O Si O Si O O O Si O O O Si O O Si Si O O O O O O Hf O O Hf O Hf O Hf O O Hf O O O O O O Hf O O Hf Hf O O Hf O Hf O O O O O O Hf Hf Hf O Hf O Hf Hf O Hf O O O O Hf O O O Hf Hf O O Hf O O O Hf O O Hf O O O Hf O O O Ca O O O Li O Li O Ca O Ca Ca O Ca Ca", "tags": "111010011110011110000000011011011100110100001000111110100110100100001011222122221211212122112121111122112111112221121122112212211222121112221221111111111111111", "positions_angstrom": [[10.242, 9.224, 14.999], [0.377, 8.268, 11.004], [5.989, 6.151, 9.01], [5.727, 4.44, 7.212], [6.779, 9.26, 13.563], [9.86, 3.636, 5.813], [4.069, 10.345, 7.551], [7.673, 7.72, 10.327], [0.553, 2.47, 11.701], [6.883, 3.801, 9.557], [7.982, 8.402, 12.787], [3.89, 1.062, 5.209], [5.192, 7.603, 5.997], [6.343, 1.817, 12.504], [1.443, 7.734, 9.898], [1.337, 5.644, 12.9], [1.704, 6.288, 9.139], [2.062, 2.992, 5.561], [9.553, 6.292, 5.971], [6.739, 4.906, 8.37], [4.602, 10.347, 6.006], [10.162, 10.208, 6.439], [0.714, 2.523, 7.749], [4.682, 3.587, 5.125], [3.867, 2.398, 7.467], [7.818, 5.74, 12.356], [2.196, 2.714, 11.707], [0.279, 1.008, 5.641], [8.674, 1.992, 8.88], [8.524, 8.633, 9.279], [3.622, 2.554, 5.848], [4.35, 7.861, 9.988], [7.318, 1.946, 11.161], [8.176, 7.156, 11.772], [6.201, 0.14, 6.174], [4.479, 6.776, 8.84], [8.882, 9.181, 15.81], [0.356, 1.683, 10.269], [4.22, 1.172, 8.493], [3.394, 1.164, 9.868], [7.399, 4.626, 5.237], [4.439, 8.884, 5.299], [8.222, 4.952, 7.684], [5.248, 6.187, 5.202], [5.855, 1.428, 8.923], [1.017, 6.368, 7.678], [5.783, 4.693, 5.62], [9.318, 7.638, 8.306], [8.652, 5.284, 17.286], [0.438, 5.351, 11.646], [4.817, 2.082, 11.947], [3.347, 1.548, 11.492], [1.145, 8.679, 12.335], [8.778, 4.847, 6.137], [6.566, 0.278, 12.992], [7.301, 9.563, 6.676], [8.658, 9.953, 5.898], [3.208, 5.755, 8.962], [10.17, 3.909, 11.752], [10.303, 7.266, 7.062], [9.926, 6.861, 11.474], [10.142, 0.188, 7.993], [4.367, 7.405, 7.367], [7.181, 2.178, 9.543], [7.586, 9.566, 8.279], [0.325, 8.695, 6.408], [10.347, 1.604, 8.76], [0.586, 2.57, 6.133], [0.083, 1.699, 12.991], [6.732, 8.081, 6.274], [9.721, 9.207, 10.315], [2.974, 0.24, 12.325], [8.714, 9.391, 20.861], [5.215, 6.668, 21.06], [1.716, 8.142, 22.446], [6.992, 8.022, 18.787], [3.457, 1.746, 22.87], [10.462, 0.306, 21.34], [5.208, 4.138, 20.863], [10.462, 5.554, 21.347], [10.423, 8.007, 18.823], [5.217, 8.141, 22.45], [3.446, 5.251, 19.212], [1.743, 0.166, 17.157], [6.963, 0.304, 21.347], [3.45, 10.482, 19.187], [6.961, 1.744, 22.875], [6.973, 2.717, 19.098], [10.465, 9.437, 22.813], [1.713, 6.667, 21.058], [1.376, 2.682, 17.061], [8.686, 3.913, 18.777], [1.712, 1.418, 21.054], [5.125, 5.22, 17.296], [8.709, 2.89, 22.451], [1.765, 9.187, 18.633], [5.163, 7.772, 17.03], [7.472, 9.442, 15.051], [6.948, 1.351, 17.623], [10.43, 2.732, 19.13], [1.709, 2.89, 22.447], [6.968, 9.437, 22.823], [10.447, 5.263, 19.159], [5.528, 2.655, 17.062], [3.465, 6.998, 22.87], [3.425, 8.006, 18.845], [5.185, 0.16, 17.223], [5.208, 3.903, 18.783], [10.48, 1.376, 17.659], [3.427, 6.534, 17.333], [10.462, 1.743, 22.871], [3.463, 5.554, 21.345], [8.714, 6.668, 21.059], [3.47, 1.507, 17.092], [1.697, 3.901, 18.78], [8.712, 1.421, 21.058], [10.483, 6.44, 17.368], [8.822, 10.346, 17.059], [3.467, 9.44, 22.821], [10.466, 6.995, 22.874], [8.713, 2.406, 17.206], [8.71, 9.057, 18.8], [5.22, 9.388, 20.865], [5.213, 1.417, 21.061], [6.921, 5.264, 19.166], [8.716, 8.141, 22.448], [6.962, 5.553, 21.348], [3.435, 2.54, 15.433], [3.366, 6.116, 15.314], [3.462, 0.304, 21.344], [6.953, 4.186, 22.824], [1.719, 9.389, 20.86], [3.452, 2.748, 18.683], [5.209, 2.892, 22.449], [7.04, 0.036, 19.164], [1.725, 5.246, 17.308], [5.125, 9.172, 18.643], [8.704, 4.14, 20.866], [6.967, 6.994, 22.875], [1.71, 4.139, 20.864], [6.834, 6.459, 17.322], [10.455, 4.186, 22.821], [3.458, 4.189, 22.822], [1.67, 7.78, 16.98], [5.239, 4.012, 15.182], [5.392, 8.474, 13.526], [6.698, 5.958, 15.381], [10.45, 0.03, 19.183], [5.16, 7.196, 14.943], [10.473, 5.872, 15.401], [7.608, 4.02, 11.666], [8.732, 7.856, 16.805], [3.797, 8.695, 11.828], [6.718, 3.003, 13.53], [1.322, 7.335, 14.481], [1.833, 4.261, 15.174], [0.984, 5.241, 10.13], [8.483, 5.083, 14.546], [1.136, 0.022, 13.682]]}, "structure_after_r2SCAN": {"cell_angstrom": [10.5, 10.5, 28.0], "elements": "O Si O O Si O O O Si O O O Si Si O O Si O O Si Si Si O O O O O O O Si Si O O Si O Si Si O Si O O O O O O O Si O O Si O Si O Si O Si O O O Si O O O Si O O Si Si O O O O O O Hf O O Hf O Hf O Hf O O Hf O O O O O O Hf O O Hf Hf O O Hf O Hf O O O O O O Hf Hf Hf O Hf O Hf Hf O Hf O O O O Hf O O O Hf Hf O O Hf O O O Hf O O Hf O O O Hf O O O Ca O O O Li O Li O Ca O Ca Ca O Ca Ca", "tags": "111010011110011110000000011011011100110100001000111110100110100100001011222122221211212122112121111122112111112221121122112212211222121112221221111111111111111", "positions_angstrom": [[9.843, 8.984, 14.578], [0.249, 8.184, 11.031], [5.956, 6.103, 9.038], [5.727, 4.44, 7.212], [6.389, 9.02, 13.296], [9.86, 3.636, 5.813], [4.069, 10.345, 7.551], [7.602, 7.632, 10.195], [0.503, 2.428, 11.684], [6.867, 3.745, 9.506], [7.641, 8.134, 12.663], [3.89, 1.062, 5.209], [5.192, 7.603, 5.997], [6.223, 1.61, 12.354], [1.383, 7.634, 9.985], [1.321, 5.513, 12.578], [1.665, 6.235, 9.138], [2.062, 2.992, 5.561], [9.553, 6.292, 5.971], [6.739, 4.906, 8.37], [4.602, 10.347, 6.006], [10.162, 10.208, 6.439], [0.714, 2.523, 7.749], [4.682, 3.587, 5.125], [3.867, 2.398, 7.467], [7.648, 5.502, 12.059], [2.129, 2.737, 11.618], [0.279, 1.008, 5.641], [8.675, 1.998, 8.826], [8.486, 8.605, 9.262], [3.622, 2.554, 5.848], [4.364, 7.908, 9.928], [7.247, 1.835, 11.066], [7.99, 6.964, 11.62], [6.201, 0.14, 6.174], [4.479, 6.776, 8.84], [8.486, 8.818, 15.368], [0.288, 1.571, 10.295], [4.22, 1.172, 8.493], [3.344, 1.16, 9.823], [7.399, 4.626, 5.237], [4.439, 8.884, 5.299], [8.222, 4.952, 7.684], [5.248, 6.187, 5.202], [5.847, 1.39, 8.861], [1.017, 6.368, 7.678], [5.783, 4.693, 5.62], [9.318, 7.638, 8.306], [8.207, 4.781, 16.708], [0.279, 5.242, 11.453], [4.707, 2.065, 11.895], [3.235, 1.522, 11.44], [1.022, 8.63, 12.337], [8.778, 4.847, 6.137], [6.261, 0.014, 12.632], [7.301, 9.563, 6.676], [8.658, 9.953, 5.898], [3.193, 5.763, 9.016], [10.03, 3.801, 11.613], [10.303, 7.266, 7.062], [9.783, 6.766, 11.429], [10.142, 0.188, 7.993], [4.367, 7.405, 7.367], [7.174, 2.122, 9.459], [7.586, 9.566, 8.279], [0.325, 8.695, 6.408], [10.347, 1.604, 8.76], [0.586, 2.57, 6.133], [0.165, 1.821, 13.11], [6.732, 8.081, 6.274], [9.637, 9.161, 10.337], [2.786, 0.217, 12.218], [8.26, 8.839, 20.304], [4.761, 6.116, 20.504], [1.262, 7.59, 21.889], [6.564, 7.483, 18.255], [3.003, 1.194, 22.313], [10.007, -0.246, 20.783], [4.754, 3.586, 20.307], [10.008, 5.002, 20.79], [9.971, 7.468, 18.285], [4.763, 7.589, 21.894], [2.989, 4.713, 18.661], [1.332, -0.365, 16.526], [6.509, -0.248, 20.79], [2.986, 9.974, 18.614], [6.506, 1.192, 22.318], [6.523, 2.168, 18.534], [10.011, 8.885, 22.256], [1.259, 6.115, 20.502], [0.924, 2.163, 16.529], [8.231, 3.389, 18.217], [1.257, 0.866, 20.497], [4.699, 4.691, 16.789], [8.255, 2.338, 21.894], [1.324, 8.678, 18.082], [4.714, 7.259, 16.527], [7.034, 9.286, 14.777], [6.505, 0.816, 17.054], [9.97, 2.201, 18.606], [1.255, 2.338, 21.891], [6.514, 8.885, 22.267], [9.977, 4.722, 18.601], [5.053, 2.119, 16.509], [3.01, 6.446, 22.313], [2.982, 7.492, 18.341], [4.736, -0.375, 16.678], [4.768, 3.342, 18.242], [10.03, 0.873, 17.136], [2.99, 5.99, 16.861], [10.007, 1.191, 22.314], [3.008, 5.002, 20.788], [8.26, 6.116, 20.502], [3.06, 0.961, 16.581], [1.238, 3.367, 18.225], [8.258, 0.869, 20.501], [10.036, 5.927, 16.834], [8.432, 9.886, 16.671], [3.013, 8.888, 22.265], [10.012, 6.443, 22.318], [8.271, 1.912, 16.659], [8.268, 8.523, 18.28], [4.766, 8.836, 20.308], [4.759, 0.865, 20.504], [6.493, 4.715, 18.618], [8.262, 7.589, 21.891], [6.508, 5.001, 20.792], [2.934, 1.888, 14.868], [3.009, 5.577, 14.874], [3.008, -0.248, 20.787], [6.498, 3.634, 22.268], [1.265, 8.837, 20.304], [3.001, 2.229, 18.149], [4.755, 2.34, 21.893], [6.563, -0.498, 18.604], [1.263, 4.729, 16.765], [4.688, 8.651, 18.105], [8.249, 3.588, 20.31], [6.512, 6.442, 22.319], [1.255, 3.587, 20.308], [6.374, 5.949, 16.803], [10.0, 3.634, 22.264], [3.004, 3.637, 22.265], [1.244, 7.273, 16.478], [4.734, 3.612, 14.689], [5.0, 8.256, 13.269], [6.23, 5.516, 14.871], [10.076, -0.501, 18.645], [4.742, 6.77, 14.506], [10.073, 5.452, 14.857], [7.411, 3.87, 11.374], [8.309, 7.411, 16.224], [3.426, 8.625, 11.663], [6.653, 2.683, 13.466], [0.99, 7.049, 14.178], [1.358, 3.772, 14.595], [0.789, 5.138, 9.927], [8.066, 4.526, 14.226], [1.112, -0.004, 13.836]]}, "run_times": ["melt and quench of 2 cells with the learned potential PET-MAD, 64 runs (159 atoms): 1,928 to 5,851 s each on 4 vCPUs (AMD EPYC, Intel Xeon).", "r²SCAN relaxation, 124 runs (159 atoms): 124 to 1,254 s each on 16 vCPUs (AMD EPYC, Intel Xeon).", "HSE06 single point, 4 runs (159 atoms): 362 to 1,818 s each on 16 vCPUs (AMD EPYC, Intel Xeon)."]}